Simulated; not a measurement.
{"material": "CuZn(110) on V-ended SrVO₃(001) (cubic perovskite structure)", "family": "metal films on metallic oxides", "design": {"metal": "CuZn(110)", "substrate": "SrVO3(001):V"}, "interface": "CuZn(110) on V-ended SrVO₃(001) (cubic perovskite structure)", "metal_structure": "caesium chloride", "model": "A clean film on a clean face, at 0 K. It is strained to a common cell with at least six of its atoms to a layer, and never to a smaller one or a multiple of that, even where the two lattices match, so it usually meets the face at many different sites. The work of adhesion is the work to part them, or twice the metal's surface energy if that is less. The contact angle follows from it by the Young–Dupré equation.", "method": "r²SCAN+rVV10 with PAW at 450 eV, in the DFT code. The learned potential PET-MAD searched for the face's reconstruction and the film's placing, and DFT relaxed the lowest that it found, with the ceramic's lower half held and the film's outer layers rigid. There is no dipole correction. Each material's crystal and surface energy, and an insulator's band edges, were calculated once beforehand, and aren't among this design's timed runs.", "check_against_measurements": {"summary": "No measurement of wetting was found for these crystals, so the values are unchecked. On insulating oxides and halides, the same method's changes were 0.73 J/m² off, against 0.84 for predicting none.", "properties": {}}, "warnings": ["This face's ending names its highest atoms, or an ionic crystal's highest cation, which needn't make up its whole outer plane.", "The film is perfectly ordered, and none of its elements is let gather at a face. Its contact angle is only formal."], "caution": "Some of these results are doubtful; see the notes after them.", "work_of_adhesion_J_per_m2": 1.07, "work_to_part_J_per_m2": 1.07, "work_to_part_before_sides_relax_J_per_m2": 1.45, "work_to_part_by_PET_MAD_J_per_m2": 0.69, "given_back_as_sides_relax_J_per_m2": {"film": 0.24, "ceramic": 0.15}, "contact_angle_degrees": 110, "metal_surface_energy_J_per_m2": 1.61, "ceramic_surface_energy_mean_of_both_faces_J_per_m2": 1.51, "first_layer_above_highest_ceramic_atom_angstrom": 2.16, "first_layer_to_nearest_ceramic_atom": {"Cu–Sr": {"least_angstrom": 4.19, "mean_angstrom": 4.47, "film_atoms": 6, "film_atoms_near_the_least": 4, "near_means_within_angstrom": 0.35}, "Cu–O": {"least_angstrom": 2.06, "mean_angstrom": 2.37, "film_atoms": 6, "film_atoms_near_the_least": 4, "near_means_within_angstrom": 0.35}, "Cu–V": {"least_angstrom": 2.64, "mean_angstrom": 2.79, "film_atoms": 6, "film_atoms_near_the_least": 6, "near_means_within_angstrom": 0.35}, "Zn–Sr": {"least_angstrom": 4.26, "mean_angstrom": 4.44, "film_atoms": 6, "film_atoms_near_the_least": 4, "near_means_within_angstrom": 0.35}, "Zn–O": {"least_angstrom": 2.07, "mean_angstrom": 2.52, "film_atoms": 6, "film_atoms_near_the_least": 3, "near_means_within_angstrom": 0.35}, "Zn–V": {"least_angstrom": 2.7, "mean_angstrom": 2.89, "film_atoms": 6, "film_atoms_near_the_least": 5, "near_means_within_angstrom": 0.35}}, "in_the_top_angstrom_of_a_cell_of_the_bare_face": "2 O and 1 V", "area_angstrom2": 72.9, "film_principal_strains": [0.0385, -0.0209], "angle_as_laid_between_film_shortest_in_plane_bond_and_face_shortest_repeat_degrees": 7.1, "k_mesh": [3, 3, 1], "crystals": ["SrVO₃ is indexed in Pm-3m, with a = 3.818 Å, as DFT relaxed it. It started from the Crystallography Open Database's entry 1512117, which PET-MAD relaxed first.", "CuZn is indexed in Pm-3m, with a = 2.906 Å, as DFT relaxed it. It started from the Crystallography Open Database's entry 9008814, which PET-MAD relaxed first."], "structure_relaxed_by_PET_MAD": {"cell_angstrom": [[3.818, 7.636, 0.0], [-7.636, 3.818, 0.0], [0.0, 0.0, 29.16]], "elements": ["Sr", "Sr", "Sr", "Sr", "Sr", "O", "O", "O", "O", "O", "V", "V", "V", "V", "V", "O", "O", "O", "O", "O", "O", "O", "O", "O", "O", "Sr", "Sr", "Sr", "Sr", "Sr", "O", "O", "O", "O", "O", "V", "V", "V", "V", "V", "O", "O", "O", "O", "O", "O", "O", "O", "O", "O", "Sr", "Sr", "Sr", "Sr", "Sr", "O", "O", "O", "O", "O", "V", "V", "V", "V", "V", "O", "O", "O", "O", "O", "O", "O", "O", "O", "O", "Zn", "Zn", "Zn", "Zn", "Zn", "Zn", "Cu", "Cu", "Cu", "Cu", "Cu", "Cu", "Zn", "Zn", "Zn", "Zn", "Zn", "Zn", "Cu", "Cu", "Cu", "Cu", "Cu", "Cu", "Zn", "Zn", "Zn", "Zn", "Zn", "Zn", "Cu", "Cu", "Cu", "Cu", "Cu", "Cu", "Zn", "Zn", "Zn", "Zn", "Zn", "Zn", "Cu", "Cu", "Cu", "Cu", "Cu", "Cu"], "positions_angstrom": [[-3.818, 3.818, 5.658], [-3.818, 7.636, 5.658], [0.0, 0.0, 5.658], [0.0, 3.818, 5.658], [0.0, 7.636, 5.658], [-1.909, 5.727, 5.5], [-1.909, 9.545, 5.5], [-5.726, 5.727, 5.5], [1.909, 5.727, 5.5], [-1.909, 1.909, 5.5], [-1.908, 5.727, 7.398], [-1.908, 9.545, 7.398], [-5.726, 5.727, 7.398], [1.909, 5.727, 7.398], [-1.908, 1.909, 7.398], [-3.818, 5.727, 7.411], [-3.818, 9.545, 7.411], [0.0, 1.909, 7.411], [0.0, 5.727, 7.411], [-3.818, 1.909, 7.411], [-1.908, 3.818, 7.411], [-1.908, 7.636, 7.411], [-5.726, 3.818, 7.411], [-5.726, 7.636, 7.411], [1.909, 7.636, 7.411], [-3.818, 3.818, 9.326], [-3.818, 7.636, 9.326], [0.0, 0.0, 9.326], [0.0, 3.818, 9.326], [0.0, 7.636, 9.326], [-1.909, 5.727, 9.326], [-1.909, 9.545, 9.326], [-5.727, 5.727, 9.326], [1.909, 5.727, 9.326], [-1.909, 1.909, 9.326], [-1.906, 5.733, 11.25], [-1.91, 9.546, 11.244], [-5.732, 5.722, 11.249], [1.906, 5.731, 11.251], [-1.906, 1.906, 11.251], [-3.817, 5.728, 11.256], [-3.819, 9.547, 11.252], [-0.003, 1.908, 11.24], [0.006, 5.729, 11.242], [-3.815, 1.908, 11.255], [-1.905, 3.816, 11.254], [-1.907, 7.64, 11.243], [-5.726, 3.815, 11.24], [1.908, 3.822, 11.256], [1.91, 7.637, 11.25], [-3.803, 3.801, 13.181], [-3.836, 7.655, 13.183], [-7.651, 3.812, 13.216], [-0.002, 3.817, 13.194], [0.011, 7.641, 13.212], [-1.874, 5.738, 13.15], [-1.912, 9.549, 13.173], [-5.759, 5.715, 13.15], [1.907, 5.75, 13.193], [-1.897, 1.891, 13.191], [-1.96, 5.736, 15.011], [-1.907, 9.546, 15.033], [-5.686, 5.714, 15.011], [1.86, 5.696, 15.07], [-1.875, 1.934, 15.07], [-3.816, 5.731, 14.98], [-3.794, 9.616, 15.142], [0.028, 1.87, 15.158], [-0.019, 5.771, 15.153], [-3.834, 1.85, 15.121], [-1.908, 3.81, 15.06], [-2.002, 7.634, 15.108], [-5.628, 3.825, 15.112], [-5.728, 7.652, 15.058], [1.908, 7.641, 15.164], [-0.456, 9.047, 17.327], [1.195, 12.68, 17.574], [-3.382, 10.043, 17.315], [-1.19, 14.046, 17.564], [-5.727, 11.452, 17.303], [-3.833, 15.276, 17.525], [1.714, 10.154, 17.706], [-0.271, 6.264, 17.319], [-1.301, 11.507, 17.246], [-2.522, 7.58, 17.245], [-3.549, 12.835, 17.316], [-5.548, 8.919, 17.71], [0.171, 10.839, 19.454], [-1.582, 6.954, 19.482], [-2.279, 12.076, 19.476], [-4.028, 8.171, 19.452], [-4.675, 13.258, 19.601], [-6.819, 9.576, 19.606], [0.627, 8.278, 19.459], [2.464, 11.952, 19.594], [-1.938, 9.502, 19.412], [-0.031, 13.307, 19.648], [-4.498, 10.715, 19.469], [-2.519, 14.677, 19.578], [-0.514, 9.16, 21.605], [1.395, 12.978, 21.605], [-3.059, 10.433, 21.605], [-1.15, 14.25, 21.605], [-5.604, 11.705, 21.605], [-3.695, 15.523, 21.605], [1.714, 10.433, 21.605], [-0.195, 6.615, 21.605], [-0.832, 11.705, 21.605], [-2.741, 7.887, 21.605], [-3.377, 12.978, 21.605], [-5.286, 9.16, 21.605], [0.441, 11.069, 23.66], [-1.468, 7.251, 23.66], [-2.104, 12.342, 23.66], [-4.013, 8.524, 23.66], [-4.65, 13.614, 23.66], [-6.559, 9.796, 23.66], [0.759, 8.524, 23.66], [2.668, 12.342, 23.66], [-1.786, 9.796, 23.66], [0.123, 13.614, 23.66], [-4.331, 11.069, 23.66], [-2.422, 14.887, 23.66]]}, "structure_relaxed_by_DFT": {"cell_angstrom": [[3.818, 7.636, 0.0], [-7.636, 3.818, 0.0], [0.0, 0.0, 29.16]], "elements": ["Sr", "Sr", "Sr", "Sr", "Sr", "O", "O", "O", "O", "O", "V", "V", "V", "V", "V", "O", "O", "O", "O", "O", "O", "O", "O", "O", "O", "Sr", "Sr", "Sr", "Sr", "Sr", "O", "O", "O", "O", "O", "V", "V", "V", "V", "V", "O", "O", "O", "O", "O", "O", "O", "O", "O", "O", "Sr", "Sr", "Sr", "Sr", "Sr", "O", "O", "O", "O", "O", "V", "V", "V", "V", "V", "O", "O", "O", "O", "O", "O", "O", "O", "O", "O", "Zn", "Zn", "Zn", "Zn", "Zn", "Zn", "Cu", "Cu", "Cu", "Cu", "Cu", "Cu", "Zn", "Zn", "Zn", "Zn", "Zn", "Zn", "Cu", "Cu", "Cu", "Cu", "Cu", "Cu", "Zn", "Zn", "Zn", "Zn", "Zn", "Zn", "Cu", "Cu", "Cu", "Cu", "Cu", "Cu", "Zn", "Zn", "Zn", "Zn", "Zn", "Zn", "Cu", "Cu", "Cu", "Cu", "Cu", "Cu"], "positions_angstrom": [[-3.818, 3.818, 5.658], [-3.818, 7.636, 5.658], [0.0, 0.0, 5.658], [0.0, 3.818, 5.658], [0.0, 7.636, 5.658], [-1.909, 5.727, 5.5], [-1.909, 9.545, 5.5], [-5.726, 5.727, 5.5], [1.909, 5.727, 5.5], [-1.909, 1.909, 5.5], [-1.908, 5.727, 7.398], [-1.908, 9.545, 7.398], [-5.726, 5.727, 7.398], [1.909, 5.727, 7.398], [-1.908, 1.909, 7.398], [-3.818, 5.727, 7.411], [-3.818, 9.545, 7.411], [0.0, 1.909, 7.411], [0.0, 5.727, 7.411], [-3.818, 1.909, 7.411], [-1.908, 3.818, 7.411], [-1.908, 7.636, 7.411], [-5.726, 3.818, 7.411], [-5.726, 7.636, 7.411], [1.909, 7.636, 7.411], [-3.818, 3.818, 9.326], [-3.818, 7.636, 9.326], [0.0, 0.0, 9.326], [0.0, 3.818, 9.326], [0.0, 7.636, 9.326], [-1.909, 5.727, 9.326], [-1.909, 9.545, 9.326], [-5.727, 5.727, 9.326], [1.909, 5.727, 9.326], [-1.909, 1.909, 9.326], [-1.904, 5.734, 11.229], [-1.909, 9.544, 11.211], [-5.732, 5.719, 11.228], [1.91, 5.729, 11.233], [-1.909, 1.906, 11.233], [-3.818, 5.726, 11.247], [-3.817, 9.546, 11.241], [-0.004, 1.906, 11.236], [0.004, 5.728, 11.236], [-3.819, 1.907, 11.242], [-1.907, 3.813, 11.248], [-1.909, 7.639, 11.232], [-5.727, 3.814, 11.232], [1.906, 3.822, 11.248], [1.909, 7.636, 11.236], [-3.799, 3.803, 13.157], [-3.836, 7.649, 13.155], [-7.656, 3.815, 13.188], [-0.001, 3.818, 13.154], [0.019, 7.639, 13.188], [-1.884, 5.737, 13.126], [-1.91, 9.544, 13.149], [-5.753, 5.714, 13.125], [1.915, 5.753, 13.171], [-1.913, 1.883, 13.172], [-1.954, 5.72, 14.979], [-1.911, 9.545, 14.975], [-5.681, 5.734, 14.975], [1.854, 5.697, 15.062], [-1.857, 1.937, 15.066], [-3.818, 5.726, 14.96], [-3.795, 9.631, 15.124], [0.036, 1.845, 15.127], [-0.033, 5.792, 15.121], [-3.843, 1.82, 15.122], [-1.891, 3.808, 15.025], [-2.03, 7.646, 15.088], [-5.608, 3.806, 15.087], [-5.743, 7.644, 15.02], [1.91, 7.636, 15.166], [-0.383, 9.06, 17.205], [1.202, 12.686, 17.513], [-3.445, 10.019, 17.211], [-1.194, 14.03, 17.506], [-5.719, 11.451, 17.238], [-3.841, 15.285, 17.414], [1.747, 10.161, 17.629], [-0.254, 6.261, 17.197], [-1.37, 11.496, 17.108], [-2.456, 7.588, 17.106], [-3.561, 12.857, 17.19], [-5.581, 8.906, 17.626], [0.142, 10.861, 19.28], [-1.578, 6.967, 19.339], [-2.278, 12.072, 19.335], [-3.999, 8.161, 19.28], [-4.651, 13.232, 19.474], [-6.846, 9.594, 19.48], [0.637, 8.303, 19.345], [2.464, 11.925, 19.48], [-1.93, 9.509, 19.178], [-0.026, 13.317, 19.545], [-4.506, 10.693, 19.362], [-2.523, 14.708, 19.459], [-0.514, 9.162, 21.464], [1.395, 12.98, 21.464], [-3.059, 10.435, 21.464], [-1.15, 14.253, 21.464], [-5.605, 11.708, 21.464], [-3.696, 15.525, 21.464], [1.713, 10.435, 21.464], [-0.196, 6.617, 21.464], [-0.832, 11.708, 21.464], [-2.741, 7.89, 21.464], [-3.378, 12.98, 21.464], [-5.286, 9.162, 21.464], [0.44, 11.071, 23.519], [-1.469, 7.253, 23.519], [-2.105, 12.344, 23.519], [-4.014, 8.526, 23.519], [-4.65, 13.616, 23.519], [-6.559, 9.799, 23.519], [0.758, 8.526, 23.519], [2.667, 12.344, 23.519], [-1.787, 9.799, 23.519], [0.122, 13.616, 23.519], [-4.332, 11.071, 23.519], [-2.423, 14.889, 23.519]]}, "notes_on_the_results": {"known_limit": "There is no Hubbard U, and no spin unless the metal is a magnet, so the oxide's metal ions at the cut face may be poorly described. "}, "run_times": ["search of a film's placings with PET-MAD (123 atoms): 174 s on 16 vCPUs (AMD EPYC).", "r²SCAN+rVV10 relaxation of a slab, 5 runs (48 to 123 atoms): 66 to 529 s each on 16 vCPUs (AMD EPYC)."]}